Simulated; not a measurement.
{"formula": "Mg2PtSi", "space_group": "P6_3/mmc", "property": "phonon-limited electrical resistivity", "method": {"name": "Harmonic phonons and their coupling to the electrons by linear response in PBEsol, with spin–orbit coupling, and then the Boltzmann equation, whose result our own script scales to the converged plasma energy", "program": "dft", "known_error": "In our tests on 16 heavy metals it gave 0.6 to 1.3 times the measured resistivities, and typically 0.85 times."}, "notes": ["The mesh of phonons stands for a supercell 13 Å wide. The electrons' smearing of 0.4 eV, with which the phonons were calculated, can hide a weak charge-density wave. For the sums over the Fermi surface, the phonons and their coupling were interpolated onto a much denser mesh.", "The resistivity that is given without an axis is the inverse of the conductivity's mean over directions, the mean free path is a mean too, and the plasma energy a root mean square.", "In our tests on 19 superconductors, which were without spin–orbit coupling, λ in PBEsol missed the value inferred from experiment by a factor of 1.4 on average.", "It's in PBEsol since the DFT code's linear response in r²SCAN doesn't take spin–orbit coupling."], "caution": "Some of these results are doubtful; see the notes after them.", "structure": {"cell": {"a": 4.274, "c": 8.521}, "sites": [["Mg", "4f", "1/3", "2/3", 0.5848], ["Pt", "2c", "1/3", "2/3", 0.25], ["Si", "2b", 0, 0, 0.25]], "relaxed_in": "r²SCAN", "starting_structure": "a measured one from the Crystallography Open Database"}, "values": {"resistivity_300K_microohm_cm": 15, "resistivity_by_axis_300K_microohm_cm": {"a": 10, "c": 89}, "resistivity_rise_300K_percent_per_K": 0.37, "resistivity_77K_microohm_cm": 2.2, "resistivity_of_8nm_wire_along_best_of_three_axes_300K_microohm_cm": 22, "current_weighted_mean_free_path_300K_nm": 14, "drude_lifetime_300K_fs": 18, "electronic_thermal_conductivity_by_wiedemann_franz_300K_W_per_m_K": 49, "plasma_energy_eV": 4.3, "plasma_energy_by_axis_eV": {"a": 5.1, "c": 2.0}, "root_mean_square_fermi_speed_1e6_m_per_s": 0.74, "states_of_both_spins_at_fermi_level_per_eV_per_atom": 0.22, "electron_phonon_coupling_lambda": 0.27, "transport_electron_phonon_coupling": 0.25, "phonon_energy_below_which_half_of_the_transport_coupling_lies_meV": 15, "phonon_energy_below_which_half_of_the_resistivity_at_77K_lies_meV": 12}, "ground_state": {"method": "r²SCAN", "program": "dft", "energy_above_hull_meV_per_atom": 0, "magnetic_order": "none"}, "notes_on_the_results": {"notes": ["The values aren't for the structure given, but for the one to which it relaxes again in PBEsol without spin–orbit coupling, where its volume is 0.6% smaller.", "In μΩ cm, the resistivity is 1207 times the transport coupling, λ_tr, over the square of the plasma energy in eV, times 0.94 for how fully 300 K excites the phonons, and times 0.98 for the rest: the current favours the states that scatter least, and the bands change within kT of the Fermi level. The rise with temperature and the value at 77 K are by Ziman's formula, which at 77 K lay 10 to 80% above the full Boltzmann equation in our tests.", "The wire is a square one along a, the best of three directions at right angles, whose walls scatter every electron diffusely. Wires in other directions may differ: in our two tests on cubic metals, they gave up to 7% more in NiAl, and about twice as much in ReO₃.", "The mean free path isn't scaled to the converged plasma energy, and its convergence with the mesh for the Fermi surface wasn't checked. With an eighth of the points on the mesh for the Fermi surface, the resistivity comes out 1% higher, and the wire's differs by 7%. The full mesh's density of states is within 3% of the converged one. The phonons' own mesh wasn't refined. At q = (0.5, 0, 0) and q = (0.5, 0, 0.5) in the reciprocal axes of the cell that is given, where a distortion would double the primitive cell, the phonons are merely interpolated, so an instability there could be missed."]}, "run_times": {"this_property": ["PBEsol single point, 2 runs (8 atoms): 4 s (81 k-points) and 6 s (864 k-points) on 4 vCPUs (Intel Xeon 6975P-C).", "PBEsol relaxation (8 atoms, 405 k-points, 6 steps): 12 s on 4 vCPUs (Intel Xeon 6975P-C).", "PBEsol+SOC DFPT electron–phonon coupling with its ground state, Boltzmann resistivity and Eliashberg equations (8 atoms, 486 k-points, 18-point q-mesh, 9,216-point fine k- and q-mesh): 50 min on 60 vCPUs (AMD EPYC).", "Together these used 50 vCPU-hours."]}}